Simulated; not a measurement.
{"formula": "Li2Ba2US5", "space_group": "C2/m", "property": "electric field gradients and quadrupole couplings", "method": {"name": "r²SCAN", "program": "dft", "known_error": "In our tests on 74 crystals, none a known magnet or with a U, 83 quadrupole couplings lay typically 10% from the measured ones, but small ones can be far off, and in four salts with nearly degenerate d orbitals Fe's Mössbauer splittings were mostly 1.6 to 3 times too large."}, "notes": ["The gradients are for atoms at rest. Vzz is the tensor's principal value of largest size. A coupling is the size of eQVzz/h, for the isotope's tabulated quadrupole moment Q (Stone, IAEA, INDC(NDS)-0833, 2021). A site's number counts its element's sites in the structure's order.", "Spin–orbit coupling is left out, which can move the gradients at and beside U. In our tests it moved some heavy elements' by next to nothing, and Bi's in Bi₂Se₃ by over half.", "The gradients are those of the magnetic state, whose order, uneven filling of the orbitals or slight distortion can give a site a gradient or an asymmetry that the structure's symmetry forbids. Where it makes a site's atoms differ, the largest is given. An NQR line leaves out the hyperfine field of that order, which would split it.", "The remaining notes are on the crystal's structure and ground state.", "A partly filled 5f shell has several states in r²SCAN, and a calculation can end in one that is up to 0.1 eV per atom above the lowest, with another gap and another ranking of the magnetic orders.", "The ground state's moments on uranium are the spins alone, without the orbital moments that spin–orbit coupling brings. The real moments on uranium, and their order, may be quite different, or they may vanish.", "r²SCAN puts the filled 5f levels of uranium too high and the empty ones too low, so the real gap may be much wider than r²SCAN's.", "With spin–orbit coupling a gap in r²SCAN is usually too narrow, so it needn't be nearer the real one than the gap without.", "r²SCAN can choose the wrong magnetic order, or give one to a crystal that really has none."], "caution": "The crystal's structure or ground state is in some doubt; see the notes after the results.", "structure": {"cell": {"a": 13.725, "b": 4.187, "c": 9.732, "beta": 118.3}, "sites": [["Li", "4i", 0.4287, 0, 0.6754], ["Ba", "4i", 0.1712, 0, 0.7167], ["U", "2a", 0, 0, 0], ["S", "2d", 0, 0.5, 0.5], ["S", "4i", 0.1543, 0, 0.2969], ["S", "4i", 0.395, 0, 0.0651]], "relaxed_in": "r²SCAN", "starting_structure": "a guess, made by putting other elements into another crystal's structure, and relaxing or resizing it with learned potentials"}, "values": {"sites": {"Li": {"Vzz_1e21_V_per_m2": 0.098, "asymmetry": 0.73, "Vzz_axis": "towards a neighbouring S", "isotope": "7Li", "quadrupole_coupling_size_MHz": 0.095, "highest_NQR_line_MHz": 0.052}, "Ba": {"Vzz_1e21_V_per_m2": 7.28, "asymmetry": 0.55, "isotope": "137Ba", "quadrupole_coupling_size_MHz": 41.5, "highest_NQR_line_MHz": 21.8}, "U": {"Vzz_1e21_V_per_m2": null}, "S1": {"Vzz_1e21_V_per_m2": 1.16, "asymmetry": 0.6, "isotope": "33S", "quadrupole_coupling_size_MHz": 1.94, "highest_NQR_line_MHz": 1.03}, "S2": {"Vzz_1e21_V_per_m2": -1.22, "asymmetry": 0.56, "isotope": "33S", "quadrupole_coupling_size_MHz": 2.05, "highest_NQR_line_MHz": 1.08}, "S3": {"Vzz_1e21_V_per_m2": -0.48, "asymmetry": 0.56, "isotope": "33S", "quadrupole_coupling_size_MHz": 0.804, "highest_NQR_line_MHz": 0.423}}}, "ground_state": {"method": "r²SCAN", "program": "dft", "energy_above_hull_meV_per_atom": 0, "magnetic_order": "antiferromagnetic", "kind_of_order_is_decided_in_this_method": false}, "notes_on_the_results": {"notes": ["In 10²¹ V/m², Vzz comes out as +7.5 (asymmetry 0.46) at U. That isn't given as a value, since the f shell may be partly filled, and this calculation can't be relied on for which of its orbitals are filled.", "The remaining notes are on the crystal's structure and ground state.", "The magnetic order is undecided, since the lowest states are too close to rank with confidence."]}, "run_times": {"this_property": ["r²SCAN single point with electric field gradients (20 atoms, 96 k-points, spin-polarised): 1.8 min on 16 vCPUs (Intel Xeon)."]}}